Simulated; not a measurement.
{"formula": "Ni2ZrGe", "space_group": "Cmcm", "property": "plasma frequency and Fermi velocity", "method": {"name": "r²SCAN", "program": "The DFT code and BoltzTraP2 26.3.1", "known_error": "In our tests on 28 metals, its plasma frequencies missed the measured ones by 13% in the median and were mostly too high, most of all in the magnets Fe and FeSn, at 1.7 and 2.6 times the measured."}, "notes": ["BoltzTraP2 interpolated the bands from 303 irreducible k-points. The sums over the Fermi surface are at 300 K, without spin–orbit coupling. The plasma frequency is Drude's, unscreened. All electrons are taken to have one mean free path λ, which isn't calculated. Correlations that make electrons heavier are left out."], "structure": {"cell": {"a": 3.717, "b": 9.526, "c": 6.435}, "sites": [["Ni", "8f", 0, 0.1306, 0.0549], ["Zr", "4c", 0, 0.4377, 0.25], ["Ge", "4c", 0, 0.7227, 0.25]], "relaxed_in": "r²SCAN", "starting_structure": "a calculated one from the Alexandria database"}, "values": {"plasma_frequency_eV": 3.85, "rms_fermi_velocity_1e5_m_per_s": 3.56, "resistivity_times_mean_free_path_1e-16_ohm_m2": 12.6, "lowest_plasma_frequency_eV": 2.7, "highest_plasma_frequency_eV": 4.6, "resistivity_times_mean_free_path_along_best_axis_1e-16_ohm_m2": 9.65, "resistivity_times_mean_free_path_along_worst_axis_1e-16_ohm_m2": 21.8}, "ground_state": {"method": "r²SCAN", "program": "dft", "energy_above_hull_meV_per_atom": 75, "magnetic_order": "none"}, "notes_on_the_results": {"notes": ["The plasma frequency is 4.60 eV along a, 3.99 along c and 2.70 along b, with a root mean square of 3.85. On their own k-mesh, these sums have 0.64 states per eV and atom at the Fermi level.", "The resistivity times λ is 9.65 × 10⁻¹⁶ Ω m² along a, 11.4 along c and 21.8 along b, with a harmonic mean of 12.6.", "The remaining notes are on the crystal's structure and ground state.", "Another structure of this formula, one from Alexandria in space group P6_3/mmc, lies 43 meV per atom below the crystal."]}, "run_times": {"this_property": ["r²SCAN single point with band energies (8 atoms, 384 k-points, bands at 124 k-points): 21 s on 4 vCPUs (Intel Xeon).", "r²SCAN single point with band energies, 2 runs (8 atoms, 384 k-points): 11 s (bands at 303 k-points) and 31 s (bands at 320 k-points) on 16 vCPUs.", "BoltzTraP2, band interpolation and Boltzmann transport, 2 runs (8 atoms, 6 bands): 4 s (124 irreducible k-points) and 4 s (303 irreducible k-points) on 4 vCPUs (AMD EPYC).", "Together these used 13 vCPU-minutes."]}}